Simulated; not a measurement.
{"formula": "TaPdZn2", "space_group": "P4/mmm", "property": "orbital make-up of the electronic states", "method": {"name": "r²SCAN, with Löwdin's projections of the states", "program": "our DFT code", "known_error": "In our tests on 61 crystals, our DFT code and VASP agreed within 0.05 eV on a centre and 1 point on a share nine times in ten, but another choice of orbitals often changes a share by 10 to 60% of itself, and typically moves a centre by 0.1 eV, or by 0.3 for an early metal's d and 0.7 for a metal's p."}, "notes": ["Our DFT code projects the states on free atoms' orbitals, made orthogonal by Löwdin's method, and our own script averages over energy, so counts and shares are approximate.", "A shell's centre is the mean energy of the middle 80% of its filled states, over all its element's atoms, and its marks are the means around their 10% and 90% points. Its count includes its share of the bonds, so a formally empty shell has one too.", "In our tests against measurement (in arXiv:1505.05245 and arXiv:2007.11150), r²SCAN put the d states of Zn and Cd 1.6 to 3.2 eV too high.", "Energies are from the Fermi level, and states are counted down to −12 eV, or −17 for Ta 5d and Zn 3d. A shell may have gaps between its marks, so its centre is a mean and needn't be a level. Weight in a distant band can pull a mark far out, and the centre too.", "Densities of states are of both spins, and are converged to about 5%, except beside narrow peaks and in dips. Those at the Fermi level are averaged over about 0.1 eV, so beside a steep edge they take in its tail.", "The rest of the states lies in shells that aren't named, such as most elements' outer s, or in no orbital, as between the atoms. Most metals' empty p shells aren't projected on, so their neighbours' counts and shares take in part of that weight.", "These states are calculated without spin–orbit coupling, which would split Ta 5d."], "structure": {"cell": {"a": 2.898, "c": 7.073}, "sites": [["Ta", "1a", 0, 0, 0], ["Pd", "1b", 0, 0, 0.5], ["Zn", "2h", 0.5, 0.5, 0.2691]], "relaxed_in": "r²SCAN", "starting_structure": "a calculated one from the Alexandria database"}, "values": {"filled_shells": {"Ta 5d": {"electrons_per_atom": 4.5, "centre_eV": -2.06, "lower_mark_eV": -5.5, "upper_mark_eV": -0.4}, "Pd 4d": {"electrons_per_atom": 9.5, "centre_eV": -3.15, "lower_mark_eV": -5.4, "upper_mark_eV": -1.7}, "Zn 3d": {"electrons_per_atom": 9.9, "centre_eV": -7.31, "lower_mark_eV": -7.7, "upper_mark_eV": -6.7}}, "states_at_the_fermi_level_per_eV_per_atom": 0.37, "mean_states_per_eV_per_atom_in_ranges_from_the_fermi_level": {"−1.5 to 0 eV": 0.61, "−0.3 to 0 eV": 0.39, "0 to 0.3 eV": 0.37, "0 to 1.5 eV": 0.36}, "shares_at_the_fermi_level_percent": {"Ta 5d": 56, "Pd 4d": 11, "Zn 3d": 2, "the rest": 30}, "states_at_the_fermi_level_per_eV_per_atom_of_its_element": {"Ta 5d": 0.83, "Pd 4d": 0.17, "Zn 3d": 0.016}}, "ground_state": {"method": "r²SCAN", "program": "our DFT code", "energy_above_hull_meV_per_atom": 112, "magnetic_order": "none"}, "notes_on_the_results": {"notes": ["Within 1.5 eV of the Fermi level the density of states, per eV and atom and averaged over about 0.1 eV, is highest (0.83) at −0.85 eV. Within 1.5 eV of the Fermi level it is lowest (0.26) at the upper end of that range."]}, "run_times": {"this_property": ["Our DFT code, r²SCAN single point with density of states (4 atoms, 720 k-points, 5,290-point k-mesh for the density of states): 42 s on 4 vCPUs (Intel Xeon)."]}}